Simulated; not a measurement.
{"formula": "Y6AsO12", "space_group": "R-3", "property": "phonon spectrum", "method": {"name": "harmonic phonons by finite displacements in r²SCAN", "program": "The DFT code for the forces and phonopy 4.13 for the interpolation, with our own scripts for the force constants and sums", "known_error": "In our tests on crystals that r²SCAN makes magnetic metals, the highest optical frequency at Γ, without any longitudinal shift, was typically 4% from the measured one and at worst 19% (12 crystals), but it gave a stable ferromagnet (hcp Co) a large imaginary mode in two programs."}, "notes": ["The force constants are from frozen waves at 4 distinct wavevectors, on a superlattice that is at least 12 Å across.", "The electrons are smeared by 0.15 eV, which weakens any anomaly that comes from the Fermi surface.", "The sums over the modes are given whether or not the crystal survives to each temperature, and leave out anharmonicity, thermal expansion, the electrons' part and the spins' part.", "The k-points can move a metal's low modes far: in our tests a denser mesh raised one by half in one metal, and made a large imaginary one real in another.", "The spectrum is that of this magnetic state, and weak moments that the real metal lacks could hide an instability.", "An instability that the Fermi surface causes between the calculated wavevectors could be missed, as could a weak one to a uniform strain.", "The Debye temperature is that of a Debye spectrum with the same mean frequency, and can lie far from the usual one, which rests on the sound waves.", "The dispersion's lines are in the reciprocal axes of the conventional cell, and run from Γ up to the wave that doubles the primitive cell. A point with * is interpolated, which is least sure for the lowest branches, and can make a real mode imaginary.", "Wavevectors q are in the reciprocal axes of the conventional cell. After ≡ comes the shortest equivalent one.", "The remaining notes are on the crystal's structure and ground state.", "r²SCAN can give a metal moments that are too large, or that the real one lacks, and can choose the wrong order."], "caution": "Some of these results are doubtful; see the notes after them.", "structure": {"cell": {"a": 9.659, "c": 9.238}, "sites": [["Y", "18f", 0.0516, 0.2609, 0.6517], ["As", "3a", 0, 0, 0], ["O", "18f", 0.0375, 0.2261, 0.4033], ["O", "18f", 0.0438, 0.1821, 0.8922]], "relaxed_in": "r²SCAN", "starting_structure": "a calculated one from the Alexandria database"}, "values": {"has_imaginary_modes": false, "highest_frequency_cm-1": 656, "optical_frequencies_at_gamma_cm-1": [122, 122, 136, 137, 137, 148, 156, 160, 160, 180, 180, 199, 206, 206, 210, 210, 213, 242, 242, 243, 247, 291, 291, 314, 327, 327, 338, 351, 351, 355, 365, 365, 376, 376, 397, 418, 418, 432, 440, 440, 446, 449, 481, 514, 520, 520, 521, 521, 538, 587, 587, 590, 590, 656], "frequencies_at_zone_boundary_cm-1": {"q = (1/2, 0, 1/2)": [67, 77, 93, 103, 113, 125, 131, 135, 147, 151, 162, 164, 172, 187, 188, 199, 206, 210, 217, 225, 228, 239, 247, 257, 296, 310, 317, 320, 321, 328, 337, 339, 362, 379, 379, 381, 389, 403, 408, 412, 424, 430, 439, 455, 462, 469, 485, 497, 506, 526, 544, 554, 561, 574, 596, 615, 654], "q = (0, 1/2, 1)": [77, 84, 96, 101, 113, 121, 134, 134, 153, 155, 160, 170, 176, 187, 195, 197, 200, 204, 216, 221, 229, 231, 243, 254, 294, 307, 316, 317, 323, 328, 333, 336, 365, 371, 378, 379, 390, 399, 401, 406, 422, 438, 446, 452, 464, 474, 481, 500, 503, 522, 544, 553, 557, 590, 601, 615, 648], "q = (0, 0, 3/2) ≡ (0, 1, 1/2)": [88, 88, 117, 117, 127, 140, 140, 142, 142, 144, 149, 166, 166, 168, 196, 196, 201, 205, 205, 222, 231, 231, 231, 239, 296, 296, 301, 301, 330, 331, 336, 336, 365, 374, 374, 374, 400, 400, 404, 419, 419, 424, 424, 455, 462, 495, 495, 495, 535, 537, 537, 543, 556, 556, 620, 620, 643]}, "dispersion_cm-1": {"(ζ, 0, 0)": {"ζ = 0": [0, 0, 0, 122, 122, 136, 137, 137, 148, 156, 160, 160, 180, 180, 199, 206, 206, 210, 210, 213, 242, 242, 243, 247, 291, 291, 314, 327, 327, 338, 351, 351, 355, 365, 365, 376, 376, 397, 418, 418, 432, 440, 440, 446, 449, 481, 514, 520, 520, 521, 521, 538, 587, 587, 590, 590, 656], "ζ = 3/4*": [70, 91, 95, 105, 118, 126, 133, 137, 148, 156, 164, 167, 171, 182, 193, 199, 202, 209, 212, 217, 233, 237, 239, 244, 299, 308, 310, 318, 324, 327, 331, 337, 365, 369, 378, 385, 392, 398, 402, 408, 415, 440, 446, 450, 460, 479, 490, 495, 512, 519, 531, 543, 580, 584, 607, 609, 649], "ζ = 3/2": [77, 84, 96, 101, 113, 121, 134, 134, 153, 155, 160, 170, 176, 187, 195, 197, 200, 204, 216, 221, 229, 231, 243, 254, 294, 307, 316, 317, 323, 328, 333, 336, 365, 371, 378, 379, 390, 399, 401, 406, 422, 438, 446, 452, 464, 474, 481, 500, 503, 522, 544, 553, 557, 590, 601, 615, 648]}, "(ζ, ζ, 0)": {"ζ = 0": [0, 0, 0, 122, 122, 136, 137, 137, 148, 156, 160, 160, 180, 180, 199, 206, 206, 210, 210, 213, 242, 242, 243, 247, 291, 291, 314, 327, 327, 338, 351, 351, 355, 365, 365, 376, 376, 397, 418, 418, 432, 440, 440, 446, 449, 481, 514, 520, 520, 521, 521, 538, 587, 587, 590, 590, 656], "ζ = 1/3*": [55, 69, 106, 111, 114, 128, 136, 138, 146, 154, 159, 164, 172, 183, 190, 197, 207, 212, 212, 225, 228, 235, 245, 252, 293, 312, 312, 316, 324, 328, 336, 338, 364, 373, 380, 383, 389, 397, 405, 408, 425, 438, 444, 453, 457, 474, 489, 494, 507, 522, 539, 551, 570, 586, 601, 610, 651], "ζ = 1/2": [77, 84, 96, 101, 113, 121, 134, 134, 153, 155, 160, 170, 176, 187, 195, 197, 200, 204, 216, 221, 229, 231, 243, 254, 294, 307, 316, 317, 323, 328, 333, 336, 365, 371, 378, 379, 390, 399, 401, 406, 422, 438, 446, 452, 464, 474, 481, 500, 503, 522, 544, 553, 557, 590, 601, 615, 648]}, "(0, 0, ζ)": {"ζ = 0": [0, 0, 0, 122, 122, 136, 137, 137, 148, 156, 160, 160, 180, 180, 199, 206, 206, 210, 210, 213, 242, 242, 243, 247, 291, 291, 314, 327, 327, 338, 351, 351, 355, 365, 365, 376, 376, 397, 418, 418, 432, 440, 440, 446, 449, 481, 514, 520, 520, 521, 521, 538, 587, 587, 590, 590, 656], "ζ = 3/4*": [67, 67, 104, 109, 109, 124, 124, 129, 162, 162, 163, 173, 179, 183, 183, 202, 202, 203, 215, 215, 241, 241, 241, 251, 306, 306, 315, 315, 326, 326, 326, 340, 366, 369, 369, 392, 392, 393, 408, 409, 409, 438, 449, 449, 468, 482, 482, 500, 508, 526, 526, 533, 582, 582, 606, 606, 653], "ζ = 3/2": [88, 88, 117, 117, 127, 140, 140, 142, 142, 144, 149, 166, 166, 168, 196, 196, 201, 205, 205, 222, 231, 231, 231, 239, 296, 296, 301, 301, 330, 331, 336, 336, 365, 374, 374, 374, 400, 400, 404, 419, 419, 424, 424, 455, 462, 495, 495, 495, 535, 537, 537, 543, 556, 556, 620, 620, 643]}}, "density_of_states": {"bin_width_cm-1": 40, "percent_of_modes": [0, 2, 6, 10, 9, 11, 4, 7, 8, 10, 8, 6, 6, 5, 4, 3, 2]}, "mean_frequency_cm-1": 325, "mean_frequency_by_element_cm-1": {"Y": 173, "As": 276, "O": 404}, "debye_temperature_of_the_mean_frequency_K": 623, "widest_gap_cm-1": 30, "branch_groups": [{"branches": 24, "range_cm-1": [0, 257], "kinetic_energy_percent": {"Y": 70, "O": 23}}, {"branches": 32, "range_cm-1": [287, 620], "kinetic_energy_percent": {"O": 92}}, {"branches": 1, "range_cm-1": [643, 656], "kinetic_energy_percent": {"O": 100}}], "zero_point_energy_meV_per_atom": 60.4, "vibrational_free_energy_meV_per_atom": {"50 K": 60, "100 K": 59, "200 K": 50, "298 K": 33, "600 K": -56, "1000 K": -231}, "vibrational_entropy_J_per_K_mol_atoms": {"50 K": 1.1, "100 K": 4.6, "200 K": 12.9, "298 K": 20.1, "600 K": 35.5, "1000 K": 47.8}, "isochoric_heat_capacity_J_per_K_mol_atoms": {"50 K": 2.6, "100 K": 8.1, "200 K": 16.1, "298 K": 19.9, "600 K": 23.5, "1000 K": 24.4}, "isochoric_specific_heat_at_298_K_J_per_g_K": 0.474, "mean_on_site_force_constant_N_per_m": {"Y": 188, "As": 404, "O": 170}, "rms_displacement_along_one_axis_at_298_K_Å": {"Y": 0.075, "As": 0.061, "O": 0.082}, "rms_displacement_along_one_axis_at_0_K_Å": {"Y": 0.037, "As": 0.033, "O": 0.055}, "rms_displacement_by_axis_at_298_K_Å": {"Y": {"c": 0.071, "perpendicular to c": 0.077}, "As": {"c": 0.059, "perpendicular to c": 0.062}, "O": {"c": 0.08, "perpendicular to c": 0.083}}}, "ground_state": {"method": "r²SCAN", "program": "dft", "energy_above_hull_meV_per_atom": 69, "magnetic_order": "ferromagnetic"}, "notes_on_the_results": {"notes": ["The zone's boundary is listed only where a wave doubles the cell. The softest mode there has 75% of its kinetic energy on Y and 17% on O, and moves the atoms mostly perpendicular to c. Y moves furthest.", "It's calculated as a metal, without LO–TO splitting, so if the real crystal has a gap, the top of each band of modes may be too low.", "The forces are those of its calculated ferromagnetic order at 0 K.", "The remaining notes are on the crystal's structure and ground state.", "The ground state's Fermi level lies about 0.1 eV below a gap of about 4.1 eV, with 1 hole between them for every 19 atoms. The crystal's carriers and moments are those of holes in its anions' p bands. A functional without exact exchange spreads such holes too far, and so can a hybrid on the same symmetric structure. A real crystal would probably trap them, on single anions or in bonds between two, and not be a magnetic metal."]}, "run_times": {"this_property": ["r²SCAN single point, 92 runs (spin-polarised): from 12 s (19 atoms, 160 k-points) to 90 s (38 atoms, 80 k-points) on 16 vCPUs (AMD EPYC), summing to 97 min.", "phonopy, phonon spectrum and thermal properties from given force constants (19 atoms): 2 s on 4 vCPUs (AMD EPYC).", "phonopy, phonon density of states from given force constants (19 atoms): 2 s on 4 vCPUs (AMD EPYC).", "phonopy, phonon dispersion from given force constants (19 atoms): 1 s on 4 vCPUs (AMD EPYC).", "Together these used 26 vCPU-hours."]}}